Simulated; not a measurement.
{"formula": "Cs2PuSe2Cl2", "space_group": "I4/mmm", "property": "magnetic ground state among collinear orders", "method": {"name": "r²SCAN+rVV10", "program": "dft", "known_error": "On compounds of Ce, Yb and the actinides in our tests, it told rightly whether a magnet has a net moment or is an antiferromagnet in 29 of 41, and gave moments to 30 of 43 that have no magnetic order."}, "notes": ["The moments are spins alone, and a site's is that within a sphere whose radius is about 0.4 of its atom's shortest bond.", "The values with spin–orbit coupling rest on a further run, with no atom moved and the spins started along c. All the others leave it out. A small change in an actinide's spin doesn't show that the coupling matters little.", "The polarisation is averaged over about 0.1 eV.", "A partly filled 5f shell has several states in r²SCAN, and a calculation can end in one that is up to 0.1 eV per atom above the lowest, with another gap and another ranking of the magnetic orders.", "The moments on plutonium are the spins alone, without the orbital moment, which opposes the spin and is usually as large or larger. The real moments on plutonium, and their order, may be quite different, or they may vanish. With five 5f electrons plutonium's real moment is about 1 μB at most, and with six it is zero, so a larger spin here doesn't mean a larger real moment.", "r²SCAN+rVV10 can give a metal moments that are too large, or that the real one lacks, and can choose the wrong order."], "caution": "Some of these results are doubtful; see the notes after them.", "structure": {"cell": {"a": 5.493, "c": 17.336}, "sites": [["Cs", "4e", 0, 0, 0.3559], ["Pu", "2a", 0, 0, 0], ["Se", "4c", 0, 0.5, 0], ["Cl", "4e", 0, 0, 0.157]], "relaxed_in": "r²SCAN+rVV10", "starting_structure": "a calculated one from the Alexandria database"}, "values": {"magnetic_order": "ferromagnetic", "kind_of_order_is_decided_in_this_method": false, "net_moment_μB_per_formula_unit": 4.0, "magnetisation_T": 0.18, "site_moments_μB": {"Pu": 4.16, "Se": -0.16}, "spin_polarisation_at_fermi_level_percent": 96, "whole_band_gap_of_the_insulating_spin_eV": 1.77, "with_spin_orbit": {"sizes_of_spin_moments_μB": {"Pu": 3.92, "Se": 0.13}, "net_spin_moment_μB_per_formula_unit": 3.85}, "without_it_on_the_same_k_points": {"sizes_of_spin_moments_μB": {"Pu": 4.16, "Se": 0.16}, "net_spin_moment_μB_per_formula_unit": 4.0}, "list_of_orders_from_another_structure_or_filling": [{"order": "spins opposed in half of the Pu–Pu pairs at 5.51 Å and half at 9.50 Å", "energy_meV_per_magnetic_atom": -106}, {"order": "parallel spins", "energy_meV_per_magnetic_atom": 0}, {"order": "spins opposed in none of the Pu–Pu pairs at 5.51 Å and all at 9.50 Å", "energy_meV_per_magnetic_atom": 0.1}, {"order": "spins opposed in 1/4 of the Pu–Pu pairs at 5.51 Å and 1/4 at 9.50 Å", "energy_meV_per_magnetic_atom": 18.4}, {"order": "spins opposed in all of the Pu–Pu pairs at 5.51 Å and half at 9.50 Å", "energy_meV_per_magnetic_atom": 99}]}, "ground_state": {"method": "r²SCAN+rVV10", "program": "dft", "energy_above_hull_meV_per_atom": 99}, "notes_on_the_results": {"notes": ["By their coarse meshes of k-points, the list's energies can be several meV off.", "The magnetic order is undecided, since an order that lay near or below parallel spins in rougher runs has no final run on this structure. The values are for the lowest that has one. The pairs that Se bridges at over 140° are Pu–Se–Pu at 5.49 Å (180°).", "This is the lowest state found from seven collinear starts. The list's distances and energies, per Pu, are from rougher runs with fewer k-points, on the structure to which parallel spins first relaxed. With the two compared states relaxed and with the full k-points, the best other state lies 8.4 meV per Pu higher.", "Parallel spins gain 116 meV per Pu on leaving the crystal's symmetry, under which the electrons share a degenerate level's orbitals equally. That comes from filling some of those orbitals rather than others, together with the distortion, and mostly from the filling if the atoms hardly move.", "Spin–orbit coupling, which the search of orders leaves out, splits an f shell's levels by itself, so the real crystal may gain nothing by distorting.", "A distortion to a lower symmetry strains the crystal by up to 0.5% and shifts atoms by up to 0.03 Å, which is averaged out in the structure that is given.", "Another order, which lay 0.1 meV per Pu above parallel spins in the rougher runs, has no final run on this state's structure. So their lead may be smaller.", "The list is from before parallel spins gained 116 meV per Pu, so its differences hold much of that gain, and aren't couplings of the spins.", "It is a half-metal, with its gap in the minority spin. r²SCAN puts the filled 5f levels of plutonium too high and the empty ones too low, which can close a gap, and then makes its magnetic order and spin polarisation unreliable.", "The ground state's bands, in r²SCAN+rVV10, touch or overlap only slightly, and that functional can close a real gap.", "Spin–orbit coupling takes the ground state's density of states at the Fermi level from 0.13 to 0.23 per eV per atom."]}}